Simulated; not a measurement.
{"formula": "K3TaSe4", "space_group": "Pnma", "property": "dielectric response", "method": {"name": "r²SCAN perturbation theory for the field, and r²SCAN+rVV10 finite displacements for the vibrations, at 0 K", "program": "dft", "known_error": "In our tests against measurements, in r²SCAN, electronic permittivities under 5, in transition metals' compounds, were typically 10% off (4 crystals), and static ones under 20 were 4% off (85, mostly measured at room temperature)."}, "notes": ["The indices and the reflectance, at normal incidence, hold well below the gap and above the vibrations, and the polarisability is by Clausius and Mossotti's relation. A single permittivity is a mean over directions, and the single index and the reflectance follow from the mean electronic permittivity. The principal indices are listed lowest first, and the birefringence is their spread.", "Tensors have x along a and y in the plane of a and b, and a Born tensor is that of the atom at its site's listed position, with a row for each direction of the field. An element's sites are numbered in the structure's order.", "The listed frequencies are harmonic, at Γ and transverse, with each degenerate set given once. Stability away from Γ wasn't calculated.", "The values leave out spin–orbit coupling.", "The remaining notes are on the crystal's structure and ground state.", "The gap in r²SCAN+rVV10 is typically 20 to 30% too narrow, by our tests."], "values": {"static_permittivity": 7.99, "electronic_permittivity": 3.99, "ionic_permittivity": 4.0, "refractive_index": 2.0, "principal_refractive_indices": [1.978, 1.991, 2.023], "birefringence": 0.044, "reflectance_below_the_gap": 0.111, "electronic_polarisability_Å3_per_formula_unit": 30.4, "static_permittivity_tensor": [[6.59, 0, 0], [0, 10.5, 0], [0, 0, 6.9]], "electronic_permittivity_tensor": [[3.96, 0, 0], [0, 4.09, 0], [0, 0, 3.91]], "born_charges_e": [{"site": "K1", "mean": 1.36, "tensor": [[1.46, 0, 0.02], [0, 1.13, 0], [-0.1, 0, 1.49]]}, {"site": "K2", "mean": 1.12, "tensor": [[1.1, -0.24, -0.06], [-0.04, 1.22, -0.06], [-0.15, -0.09, 1.05]]}, {"site": "Ta", "mean": 2.26, "tensor": [[2.13, 0, 0.07], [0, 2.45, 0], [-0.17, 0, 2.19]]}, {"site": "Se1", "mean": -1.46, "tensor": [[-0.81, 0, 0.15], [0, -0.73, 0], [0.17, 0, -2.83]]}, {"site": "Se2", "mean": -1.43, "tensor": [[-2.43, 0, 0.74], [0, -0.78, 0], [0.49, 0, -1.08]]}, {"site": "Se3", "mean": -1.48, "tensor": [[-1.27, -0.67, -0.28], [-0.97, -2.25, -0.52], [-0.31, -0.64, -0.93]]}], "infrared_active_frequencies_cm-1": [32, 38, 51, 52, 55, 57, 65, 74, 85, 91, 91, 92, 98, 100, 103, 107, 108, 111, 111, 115, 118, 119, 119, 128, 131, 135, 143, 145, 263, 263, 284, 284, 286, 291, 294], "permittivity_that_each_adds": [0.02, 1.11, 0.06, 0.0, 0.0, 0.0, 0.36, 0.0, 0.19, 0.43, 0.24, 0.1, 0.05, 0.03, 0.19, 0.05, 0.0, 0.06, 0.11, 0.11, 0.0, 0.04, 0.01, 0.05, 0.08, 0.18, 0.01, 0.15, 0.0, 0.0, 0.08, 0.14, 0.08, 0.04, 0.03], "other_optical_frequencies_cm-1": [26, 29, 34, 36, 42, 43, 44, 47, 53, 53, 53, 54, 56, 62, 63, 66, 67, 67, 78, 83, 87, 88, 90, 91, 96, 100, 101, 101, 102, 103, 105, 109, 109, 109, 111, 111, 112, 113, 116, 122, 123, 125, 128, 129, 136, 139, 140, 141, 143, 263, 264, 284, 286, 287, 288, 294, 296, 298], "highest_polar_longitudinal_frequency_cm-1": 302}, "structure": {"cell": {"a": 9.59, "b": 11.022, "c": 9.652}, "sites": [["K", "4c", 0.1293, 0.25, 0.0883], ["K", "8d", 0.0563, 0.5455, 0.2915], ["Ta", "4c", 0.2116, 0.25, 0.5156], ["Se", "4c", 0.19, 0.25, 0.762], ["Se", "4c", 0.4824, 0.25, 0.0847], ["Se", "8d", 0.1663, 0.5706, 0.9475]], "relaxed_in": "r²SCAN+rVV10", "starting_structure": "a calculated one from the Materials Cloud three-dimensional crystals database, as copied in the data set Massive Atomic Diversity"}, "ground_state": {"method": "r²SCAN+rVV10", "program": "dft", "energy_above_hull_meV_per_atom": 0, "magnetic_order": "none"}, "notes_on_the_results": {"notes": ["Of the 4.00 that the ions add to the mean permittivity, 1.11 comes from the vibration at 38 cm⁻¹ (kinetic energy 74% Se and 25% K), 0.43 from that at 91 cm⁻¹ (83% K and 12% Se) and 0.36 from that at 65 cm⁻¹ (65% K and 32% Se). The polar vibrations' mean frequency, weighted by what each adds and taken over inverse squares, is 61 cm⁻¹.", "The lowest optical vibration's kinetic energy is 72% Se and 21% K, and the highest one's 62% Se and 38% Ta.", "The structure's symmetry forbids piezoelectricity."]}, "run_times": {"this_property": ["r²SCAN+rVV10 finite-difference Γ-point phonons with their ground state (32 atoms, 3×3×3 k-mesh): 12 min on 16 vCPUs (Intel Xeon).", "r²SCAN DFPT permittivity and Born charges with their ground state (32 atoms, 3×3×3 k-mesh, further k-points of its own for the field's response): 58 s on 16 vCPUs (Intel Xeon).", "Together these used 3.4 vCPU-hours."]}}